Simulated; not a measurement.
{"formula": "NaBeZnAs2", "space_group": "C2/m", "property": "effective masses", "method": {"name": "r²SCAN without spin–orbit coupling or phonons, as the bare bands' conductivity masses, averaged over each edge's carriers at 300 K", "program": "The DFT code and BoltzTraP2 26.3.1", "known_error": "In our tests against HSE06 with spin–orbit coupling, r²SCAN's mean masses were 8% off for the electrons of 12 semiconductors and 13% off for the holes of nine, which were mostly too light."}, "notes": ["A carrier's mass is the harmonic mean over directions.", "The distance to the next band is the least at one k-point, among the states within 0.1 eV of the edge.", "Coordinates of k are in the reciprocal axes of the conventional cell."], "caution": "The crystal's structure or ground state is in some doubt; see the notes after the results.", "structure": {"cell": {"a": 12.23, "b": 4.039, "c": 8.115, "beta": 114.23}, "sites": [["Na", "4i", 0.2042, 0, 0.1413], ["Be", "4i", 0.0141, 0, 0.7129], ["Zn", "4i", 0.3591, 0, 0.59], ["As", "4i", 0.1495, 0, 0.5885], ["As", "4i", 0.4565, 0, 0.1169]], "relaxed_in": "r²SCAN", "starting_structure": "a calculated one from the Alexandria database"}, "values": {"electron_mass_mₑ": 0.41, "electron_masses_by_direction_mₑ": {"at 9° from c": 0.28, "along b": 0.42, "at 9° from the normal to the bc plane": 0.67}, "electron_density_of_states_mass_mₑ": 1.0, "effective_density_of_conduction_states_at_300_K_per_cm3": 2.6e+19, "conduction_bottom_at": "near k = (0.74, 0.42, 0.09)", "distance_to_the_next_conduction_band_eV": 0.98, "hole_mass_mₑ": 0.24, "hole_masses_by_direction_mₑ": {"along b": 0.1, "at 3° from c": 0.42, "at 3° from the normal to the bc plane": 4.4}, "hole_density_of_states_mass_mₑ": 0.57, "effective_density_of_valence_states_at_300_K_per_cm3": 1.1e+19, "valence_top_at": "zone-boundary point k = (0, 0, 0.5)", "distance_to_the_next_valence_band_eV": 0.8}, "ground_state": {"method": "r²SCAN", "program": "dft", "energy_above_hull_meV_per_atom": 51, "magnetic_order": "none"}, "notes_on_the_results": {"notes": ["The remaining notes are on the crystal's structure and ground state.", "In r²SCAN, a gap as narrow as this crystal's is often half the real one, or less."]}, "run_times": {"this_property": ["r²SCAN single point with band energies, 5 runs (10 atoms, 120 k-points): from 7 s (bands at 86 k-points) to 15 s (bands at 280 k-points) on 16 vCPUs (Intel Xeon), summing to 53 s.", "r²SCAN single point with band energies (10 atoms, 120 k-points, bands at 1 k-point): 9 s on 4 vCPUs (Intel Xeon).", "BoltzTraP2, band interpolation and Boltzmann transport (10 atoms, 3 bands, 573 irreducible k-points): 3 s on 4 vCPUs (AMD EPYC).", "Together these used 15 vCPU-minutes."]}}